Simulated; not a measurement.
{"formula": "RbAmW2O8", "space_group": "C2/c", "property": "Bader charges", "method": {"name": "r²SCAN, with Bader's analysis of the density", "program": "our DFT code", "known_error": "In our tests on over 100 crystals, our DFT code's and VASP's mean charges of an element differed by 0.01 e in the median, and by about 0.3 e at most, in perchlorates, where our DFT code's match a calculation with all the electrons."}, "notes": ["Sites are numbered by element in the order of the structure's list, and are given only where an element's atoms differ by 0.05 e or more.", "A Bader charge is not an oxidation state: in a salt it's usually smaller, and in an alloy it also counts how the atoms share the space.", "Our own script averages the atoms' charges, and gives any maximum of the density on a bond between two like atoms of a non-metal or metalloid to those atoms.", "The values leave out spin–orbit coupling.", "The remaining notes are on the crystal's structure and ground state.", "Nearly all the compounds of Am from which the hull is built are copies of like elements' compounds, so a missing competing phase is likelier than usual.", "A partly filled 5f shell has several states in r²SCAN, and a calculation can end in one that is up to 0.1 eV per atom above the lowest, with another gap and another ranking of the magnetic orders. In our tests against measurement, r²SCAN bound trivalent americium too weakly, by about 0.8 eV for each Am atom, and tetravalent by 0.4. So it can make americium divalent where it really isn't.", "The ground state's moments on americium are the spins alone, without the orbital moments that spin–orbit coupling brings. In trivalent americium, the usual kind, the orbital moment cancels the spin, so americium may really have no moment.", "r²SCAN puts the filled 5f levels of americium too high and the empty ones too low, so the real gap may be much wider than r²SCAN's, as it was by 1.5 to 2 eV in our tests of three dioxides.", "The ground state's two gaps alone don't show whether spin–orbit coupling has inverted the bands.", "With spin–orbit coupling a gap in r²SCAN is usually too narrow, unless the bands are inverted, so it needn't be nearer the real one than the gap without.", "r²SCAN can choose the wrong magnetic order, or give one to a crystal that really has none."], "values": {"mean_charges_e": {"Rb": 0.88, "Am": 2.23, "W": 3.07, "O": -1.16}, "charges_of_unlike_sites_e": {"O1": -1.24, "O2": -1.11, "O3": -1.11, "O4": -1.17}, "mean_basin_volumes_Å3": {"Rb": 23.3, "Am": 17.1, "W": 9.2, "O": 13.5}}, "structure": {"cell": {"a": 10.808, "b": 10.658, "c": 7.632, "beta": 130.5}, "sites": [["Rb", "4e", 0, 0.1985, 0.25], ["Am", "4e", 0, 0.7731, 0.25], ["W", "8f", 0.1933, 0.4984, 0.7304], ["O", "8f", 0.0237, 0.3944, 0.9724], ["O", "8f", 0.131, 0.0766, 0.6931], ["O", "8f", 0.1872, 0.4314, 0.4363], ["O", "8f", 0.2287, 0.1565, 0.1377]], "relaxed_in": "r²SCAN", "starting_structure": "a guess, made by putting other elements into another crystal's structure, with its cell estimated from like compounds, by learned potentials and a fit to DFT's volumes"}, "ground_state": {"method": "r²SCAN", "program": "our DFT code", "energy_above_hull_meV_per_atom": 0, "magnetic_order": "antiferromagnetic"}, "run_times": {"this_property": ["Our DFT code, r²SCAN single point with Bader charges (24 atoms, 128 k-points, spin-polarised): 2.7 min on 16 vCPUs (Intel Xeon)."]}}